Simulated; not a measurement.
{"formula": "Pd7GaP2Te2", "space_group": "I4/mmm", "property": "orbital make-up of the electronic states", "method": {"name": "r²SCAN, with Löwdin's projections of the states", "program": "our DFT code", "known_error": "In our tests on 61 crystals, our DFT code and VASP agreed within 0.05 eV on a centre and 1 point on a share nine times in ten, but another choice of orbitals often changes a share by 10 to 60% of itself, and typically moves a centre by 0.1 eV, or by 0.3 for an early metal's d and 0.7 for a metal's p."}, "notes": ["Our DFT code projects the states on free atoms' orbitals, made orthogonal by Löwdin's method, and our own script averages over energy, so counts and shares are approximate.", "A shell's centre is the mean energy of the middle 80% of its filled states, over all its element's atoms, and its marks are the means around their 10% and 90% points. Its count includes its share of the bonds, so a formally empty shell has one too.", "Densities of states are of both spins, and are converged to about 5%, except beside narrow peaks and in dips. Those at the Fermi level are averaged over about 0.1 eV, so beside a steep edge they take in its tail.", "The rest of the states lies in shells that aren't named, such as most elements' outer s, or in no orbital, as between the atoms. Most metals' empty p shells aren't projected on, so their neighbours' counts and shares take in part of that weight.", "These states are calculated without spin–orbit coupling, which would split Te 5p."], "values": {"filled_shells": {"Pd 4d": {"electrons_per_atom": 9.2, "centre_eV": -3.44, "lower_mark_eV": -5.6, "upper_mark_eV": -1.6}, "Ga 4s": {"electrons_per_atom": 1.3, "centre_eV": -6.39, "lower_mark_eV": -8.4, "upper_mark_eV": -0.8}, "Ga 4p": {"electrons_per_atom": 2.0, "centre_eV": -3.84, "lower_mark_eV": -6.0, "upper_mark_eV": -0.9}, "P 3p": {"electrons_per_atom": 3.4, "centre_eV": -4.11, "lower_mark_eV": -6.3, "upper_mark_eV": -0.7}, "Te 5s": {"electrons_per_atom": 1.8, "centre_eV": -11.55, "lower_mark_eV": -12.6, "upper_mark_eV": -5.9}, "Te 5p": {"electrons_per_atom": 4.1, "centre_eV": -3.39, "lower_mark_eV": -5.8, "upper_mark_eV": -0.6}}, "states_at_the_fermi_level_per_eV_per_atom": 0.27, "mean_states_per_eV_per_atom_in_ranges_from_the_fermi_level": {"−1.5 to 0 eV": 0.57, "−0.3 to 0 eV": 0.33, "0 to 0.3 eV": 0.24, "0 to 1.5 eV": 0.41}, "shares_at_the_fermi_level_percent": {"Te 5p": 34, "Pd 4d": 29, "P 3p": 18, "Ga 4p": 6, "Ga 4s": 2, "Te 5s": 1, "the rest": 9}, "states_at_the_fermi_level_per_eV_per_atom_of_its_element": {"Pd 4d": 0.13, "Ga 4s": 0.063, "Ga 4p": 0.2, "P 3p": 0.29, "Te 5s": 0.022, "Te 5p": 0.54}}, "structure": {"cell": {"a": 3.908, "c": 28.366}, "sites": [["Pd", "2a", 0, 0, 0], ["Pd", "4e", 0, 0, 0.1971], ["Pd", "8g", 0, 0.5, 0.0704], ["Ga", "2b", 0, 0, 0.5], ["P", "4e", 0, 0, 0.1156], ["Te", "4e", 0, 0, 0.2932]], "relaxed_in": "r²SCAN", "starting_structure": "a calculated one from the Alexandria database"}, "ground_state": {"method": "r²SCAN", "program": "our DFT code", "energy_above_hull_meV_per_atom": 48, "magnetic_order": "none"}, "notes_on_the_results": {"notes": ["Energies are from the Fermi level, and states are counted down to −12 eV, or −17 for Ga 4s, Ga 4p, P 3p, Te 5s and Te 5p. A shell may have gaps between its marks, so its centre is a mean and needn't be a level. Weight in a distant band can pull a mark far out, and the centre too.", "Within 1.5 eV of the Fermi level the density of states, per eV and atom and averaged over about 0.1 eV, is highest (1.02) at −1.40 eV. Within 1.5 eV of the Fermi level it is lowest (0.22) at +0.20 eV."]}, "run_times": {"this_property": ["Our DFT code, r²SCAN single point with density of states (12 atoms, 9×9×9 k-mesh, 17×17×17 k-mesh for the density of states): 64 s on 16 vCPUs (Intel Xeon)."]}}